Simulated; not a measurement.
{"formula": "KGaH4", "space_group": "Pnma", "property": "Seebeck coefficient against doping and temperature", "of": {"carriers": "holes"}, "method": {"name": "Boltzmann equation at a constant relaxation time, on r²SCAN's bands with spin–orbit coupling", "program": "Our DFT code and BoltzTraP2 26.3.1", "known_error": "In our only tests with gaps over 1 eV in r²SCAN, on three oxides and TiCoSb, whose gaps reach 2.2 eV, it fell short of all 14 measured coefficients, typically by a third. Our checks add no k-points between the lines that a note describes, so a value can occasionally be off by several times what they show, above all where many bands cross near an edge, as in a supercell."}, "notes": ["Each mass is that of one parabolic band with as many holes and the same conductivity or Seebeck coefficient.", "The values without an axis are for grains of all orientations side by side.", "While one sign of carrier conducts, the coefficient depends on how the relaxation time changes with energy, and not on its length. The second set of values has scattering in proportion to the density of states, which in doped crystals missed measurements by more, nearly always falling short, and sometimes had the wrong sign.", "Doping only moves the Fermi level in the static crystal's bands, which is crude at 10²¹ per cm³. Phonon drag and polarons are left out, and whether the crystal can be so doped or so heated isn't calculated.", "The remaining notes are on the crystal's structure and ground state.", "The gap in r²SCAN is typically 20 to 30% too narrow, by our tests."], "caution": "Some of these results are doubtful; see the notes after them.", "values": {"net_doping_per_cm3": [1e+18, 1e+19, 1e+20, 1e+21], "seebeck_coefficient_microvolt_per_K": {"300 K": [678, 480, 287, 119], "600 K": [772, 574, 377, 188], "900 K": [817, 619, 421, 226]}, "seebeck_coefficient_with_scattering_by_density_of_states_microvolt_per_K": {"300 K": [608, 411, 218, 65], "600 K": [710, 511, 315, 134], "900 K": [767, 569, 371, 181]}, "seebeck_coefficient_by_axis_microvolt_per_K": {"a": {"300 K": [677, 479, 285, 114], "600 K": [758, 560, 362, 170], "900 K": [797, 599, 401, 204]}, "b": {"300 K": [675, 477, 283, 120], "600 K": [782, 584, 387, 202], "900 K": [829, 631, 433, 239]}, "c": {"300 K": [686, 488, 295, 125], "600 K": [780, 582, 384, 195], "900 K": [826, 628, 430, 235]}}, "conductivity_over_relaxation_time_1e18_per_ohm_m_s": {"300 K": [0.014, 0.14, 1.4, 12], "600 K": [0.011, 0.11, 1.1, 9.6], "900 K": [0.0085, 0.085, 0.84, 7.8]}, "conductivity_over_relaxation_time_by_axis_1e18_per_ohm_m_s": {"a": {"300 K": [0.018, 0.18, 1.7, 14], "600 K": [0.012, 0.12, 1.2, 11], "900 K": [0.009, 0.09, 0.89, 8.1]}, "b": {"300 K": [0.015, 0.14, 1.4, 12], "600 K": [0.011, 0.11, 1.1, 10], "900 K": [0.0092, 0.092, 0.91, 8.7]}, "c": {"300 K": [0.011, 0.11, 1.1, 9.9], "600 K": [0.0088, 0.088, 0.87, 8.0], "900 K": [0.0072, 0.072, 0.72, 6.8]}}, "fermi_level_below_the_valence_band_top_eV": {"300 K": [-0.14, -0.08, -0.02, 0.07], "600 K": [-0.34, -0.23, -0.1, 0.03], "900 K": [-0.57, -0.39, -0.21, -0.02]}, "conductivity_mass_in_electron_masses": {"300 K": [2.0, 2.0, 2.0, 2.4], "600 K": [2.6, 2.6, 2.7, 2.9], "900 K": [3.3, 3.3, 3.4, 3.6]}, "seebeck_mass_in_electron_masses": {"300 K": [4.2, 4.2, 4.3, 4.5], "600 K": [4.3, 4.3, 4.3, 4.3], "900 K": [4.1, 4.1, 4.1, 4.0]}, "highest_power_factor_over_relaxation_time_1e10_W_per_m_K2_s": {"300 K": 18, "600 K": 34, "900 K": 40}, "doping_at_that_power_factor_per_cm3": {"300 K": 6e+20, "600 K": 1e+21, "900 K": 1e+21}, "seebeck_coefficient_at_that_power_factor_microvolt_per_K": {"300 K": 151, "600 K": 188, "900 K": 226}, "gap_of_these_bands_eV": 5.56}, "structure": {"cell": {"a": 8.944, "b": 5.511, "c": 7.213}, "sites": [["K", "4c", 0.1793, 0.25, 0.1651], ["Ga", "4c", 0.0668, 0.25, 0.6905], ["H", "4c", 0.1998, 0.25, 0.546], ["H", "4c", 0.4078, 0.25, 0.904], ["H", "8d", 0.0835, 0.0175, 0.8198]], "relaxed_in": "r²SCAN", "starting_structure": "a measured one, of the deuterated compound, from the Crystallography Open Database"}, "ground_state": {"method": "r²SCAN", "program": "our DFT code", "energy_above_hull_meV_per_atom": 0, "magnetic_order": "none"}, "notes_on_the_results": {"notes": ["The bands have a gap of 5.56 eV, against a gap of 5.56 eV without spin–orbit coupling.", "Within 0.3 eV of their top, the valence bands have maxima at a point near k = (0, 0.33, 0.38) (4 valleys), at a point near k = (0, 0.35, 0.5) (2 valleys, 0.04 eV lower), at Γ (one valley, 0.05 eV lower), at a point near k = (0, 0.21, 0) (2 valleys, 0.14 eV lower) and further off at other points. Here k is in the reciprocal axes of the conventional cell. Valleys with a barrier of under 15 meV between them count as one. Where two bands cross, the interpolation can make the crossing look like a valley.", "The sums count the calculated bands' states within 1.2 eV of the band edges, with BoltzTraP2's limit on the Fermi function's argument (fd._FD_XMAX) set to 60. For the second set, our script finds the mean squared velocity at each energy in bins of 0.005 meV, on up to eight randomly shifted k-meshes.", "BoltzTraP2 interpolated the bands from 680 k-points that symmetry leaves distinct, and misses further points near the edges by about 1 meV. The crystal's lattice planes lie up to 8.9 Å apart, so each k-point near a band edge was put on a line of 12 across the zone, at right angles to those planes. As a check, the sums were repeated with lines of half as many, and with a Fourier series that is smoother from one line to the next, each time with other random shifts. That changes the given tables of Seebeck coefficients and conductivities by 2% or less, with a coefficient's size taken as at least 86 μV/K and at most 500.", "The highest power factor is sought among the dopings of 10¹⁷ to 10²¹ per cm³ that give the coefficient the carriers' own sign, and leave the Fermi level within 0.5 eV of the gap. At 600 and 900 K it is still rising at one of those limits.", "The remaining notes are on the crystal's structure and ground state.", "An estimate puts this formula's other structure higher. It rests on a stored DFT result in ABINIT's r²SCAN, shifted by a fit to the scale of our DFT code's r²SCAN. Only the shift depends on a structure that a learned potential relaxed."]}, "run_times": {"this_property": ["Our DFT code, r²SCAN+SOC single point with band energies, 4 runs (24 atoms, 36 k-points): from 5 s (bands at 4 k-points) to 54 s (bands at 179 k-points) on 16 vCPUs (AMD EPYC), summing to 1.8 min.", "Our DFT code, r²SCAN+SOC single point with band energies, 2 runs (24 atoms, 36 k-points): 57 s (bands at 206 k-points) and 2.8 min (bands at 205 k-points) on 16 vCPUs (Intel Xeon).", "BoltzTraP2, band interpolation and Boltzmann transport, 3 runs (24 atoms, 18 bands): from 24 s to 64 s (both of those: 680 irreducible k-points) on 4 vCPUs (AMD EPYC), summing to 1.9 min.", "BoltzTraP2, band interpolation and search for valleys (24 atoms, 18 bands, 275 irreducible k-points): 8 s on 4 vCPUs (AMD EPYC).", "Together these used 97 vCPU-minutes."]}}